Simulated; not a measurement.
{"formula": "BaWF7", "space_group": "P2_1/c", "property": "electric field gradients and quadrupole couplings", "method": {"name": "r²SCAN+U (U = 3 eV on W)", "program": "dft", "known_error": "In our tests on 74 crystals, none a known magnet or with a U, 83 quadrupole couplings lay typically 10% from the measured ones, but small ones can be far off, and in four salts with nearly degenerate d orbitals Fe's Mössbauer splittings were mostly 1.6 to 3 times too large."}, "notes": ["The gradients are for atoms at rest. Vzz is the tensor's principal value of largest size. A coupling is the size of eQVzz/h, for the isotope's tabulated quadrupole moment Q (Stone, IAEA, INDC(NDS)-0833, 2021). A site's number counts its element's sites in the structure's order.", "Spin–orbit coupling is left out, which can move the gradients at and beside W. In our tests it moved some heavy elements' by next to nothing, and Bi's in Bi₂Se₃ by over half.", "We haven't compared a gradient at W with measurement, so the known error doesn't cover it.", "The gradients are those of the magnetic state, whose order, uneven filling of the orbitals or slight distortion can give a site a gradient or an asymmetry that the structure's symmetry forbids. Where it makes a site's atoms differ, the largest is given. An NQR line leaves out the hyperfine field of that order, which would split it.", "The remaining notes are on the crystal's structure and ground state.", "The gap in r²SCAN+U may be too narrow, but a U on Mo or W can also open a gap in a crystal that is really a metal.", "The magnetic orders were compared without spin–orbit coupling, which is strong on W, and can change which is lowest.", "r²SCAN+U can choose the wrong magnetic order, or give one to a crystal that really has none.", "A U can give moments to a compound with one d electron that really has none, as it does the metal SrVO₃, and VO₂, whose ions really pair."], "caution": "The crystal's structure or ground state is in some doubt; see the notes after the results.", "values": {"sites": {"Ba": {"Vzz_1e21_V_per_m2": -10.1, "asymmetry": 0.79, "Vzz_axis": "at 44° to its shortest bond (to F)", "isotope": "137Ba", "quadrupole_coupling_size_MHz": 57.7, "highest_NQR_line_MHz": 31.7}, "W": {"Vzz_1e21_V_per_m2": 25.8, "asymmetry": 0.48}, "F1": {"Vzz_1e21_V_per_m2": 6.2, "asymmetry": 0.33}, "F2": {"Vzz_1e21_V_per_m2": 1.23, "asymmetry": 0.51}, "F3": {"Vzz_1e21_V_per_m2": 8.19, "asymmetry": 0.47}, "F4": {"Vzz_1e21_V_per_m2": 8.87, "asymmetry": 0.41}, "F5": {"Vzz_1e21_V_per_m2": 6.02, "asymmetry": 0.2}, "F6": {"Vzz_1e21_V_per_m2": 8.9, "asymmetry": 0.55}, "F7": {"Vzz_1e21_V_per_m2": 7.81, "asymmetry": 0.33}}}, "structure": {"cell": {"a": 5.453, "b": 9.917, "c": 10.248, "beta": 92.09}, "sites": [["Ba", "4e", 0.1938, 0.1718, 0.0079], ["W", "4e", 0.3316, 0.6034, 0.1854], ["F", "4e", 0.0535, 0.6953, 0.2434], ["F", "4e", 0.1084, 0.539, 0.6196], ["F", "4e", 0.179, 0.0566, 0.6248], ["F", "4e", 0.2686, 0.6976, 0.0225], ["F", "4e", 0.3802, 0.0328, 0.378], ["F", "4e", 0.3881, 0.541, 0.3627], ["F", "4e", 0.4679, 0.2447, 0.7612]], "relaxed_in": "r²SCAN+U (U = 3 eV on W)", "starting_structure": "a calculated one from the Materials Project"}, "ground_state": {"method": "r²SCAN+U", "program": "dft", "energy_above_hull_meV_per_atom": 89, "magnetic_order": "ferromagnetic", "kind_of_order_is_decided_in_this_method": false}, "notes_on_the_results": {"notes": ["The remaining notes are on the crystal's structure and ground state.", "The crystal lies 89 meV per atom above another structure of this formula, one built by analogy with a form of SrTaF₇, in space group P2_1/m.", "The magnetic order is undecided, since the lowest states are too close to rank with confidence.", "The electrons with a U may settle in several states, and this is the lowest that a search found in this cell."]}, "run_times": {"this_property": ["r²SCAN+U single point with electric field gradients (36 atoms, 72 k-points, spin-polarised): 51 s on 16 vCPUs (AMD EPYC)."]}}